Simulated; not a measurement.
{"formula": "Na2PdO2", "space_group": "Immm", "property": "point defect", "of": {"defect": "C on O's site"}, "method": {"name": "DD-RSH-CAM supercell at one k-point, with the atoms held where r²SCAN left them after a search in PBEsol, and corrected for its size", "program": "VASP 6.6.1, with our DFT code for the band gap and the permittivities, and pydefect 0.10.1 for the correction", "known_error": "Four deep acceptors' levels were 0.4 to 1.2 eV deeper than measured."}, "notes": ["Charges from +2 to −2 were calculated, in a supercell of 60 atoms whose images lie 9.5 Å apart. There, at one mean-value k-point, away from Γ, VASP relaxed 14 defect structures with PBEsol, and then, with r²SCAN, the best at each charge that the defect held. A relaxation stops, often at its first step in the second functional, once it is predicted to gain under 4 meV more in the first or 8 meV in the second, and that gain is counted. One that runs out of steps may have up to 50 meV left. The size correction (after Kumagai and Oba) uses a static permittivity of 5.4 to 10.6 by axis.", "Only the nearest neighbours are listed, so longer bonds may be left out.", "The remaining notes are on the crystal's structure and ground state.", "In our tests on compounds of Rh, Ir, Pd, Pt or Au with oxygen or a halogen, the gap in r²SCAN was typically 30 to 50% narrower than HSE06's, which may itself be too wide."], "caution": "Some of these results are doubtful; see the notes after them.", "values": {"host_band_gap_eV": 4.86, "stable_charges": [2, 1, 0, -1], "further_charges_may_be_stable": true, "transition_levels": [{"charges": "+2/+1", "above_valence_band_eV": 1.53, "below_conduction_band_eV": 3.33}, {"charges": "+1/0", "above_valence_band_eV": 1.76, "below_conduction_band_eV": 3.1}, {"charges": "0/-1", "above_valence_band_eV": 2.89, "below_conduction_band_eV": 1.96}]}, "structure": {"cell": {"a": 3.071, "b": 4.549, "c": 9.63}, "sites": [["Na", "4i", 0, 0, 0.3201], ["Pd", "2a", 0, 0, 0], ["O", "4j", 0.5, 0, 0.14]], "relaxed_in": "r²SCAN", "starting_structure": "a calculated one, made by putting other elements into a structure from the Materials Project or the Crystallography Open Database and relaxing it with the learned potential PET-OMat"}, "ground_state": {"method": "r²SCAN", "program": "our DFT code", "energy_above_hull_meV_per_atom": 0, "magnetic_order": "none"}, "notes_on_the_results": {"notes": ["VASP then ran DD-RSH-CAM on five of the defect's structures and on the perfect cell, with the atoms held. Those are the states that were stable in r²SCAN or might become so, and the hybrid hasn't tested any other charge. The valence-band top is the perfect cell's highest level, moved by r²SCAN's step from its k-point to the true top, and the gap of 4.9 eV is DD-RSH-CAM's by our DFT code. DD-RSH-CAM's share of exact exchange falls from 100% at short range to 24% at long range, which is the inverse of the crystal's electronic permittivity, and is half way between at 0.4 Å. Where a band edge is made of d levels whose shell isn't full, DD-RSH-CAM's gap can be far too wide: by 1 to 3 eV in the monoxides from MnO to NiO (Liu et al., 2020, J. Phys.: Condens. Matter 32, 015502). In our tests it is 0.7 eV too wide in TiO₂, whose shell is empty, and in LiCoO₂, whose cobalt has no moment, it is 6.5 eV where HSE06 gives 4.2.", "A charge of −2 isn't counted, since its last carriers may belong to the host, and stay near the defect only in so small a cell. But it may be a real state of the defect.", "As the Fermi level rises through the gap, the defect's charge seems to go from +2 to +1, then 0, then −1, then −2. (+2/+1) lies 1.53 eV above the valence-band top and 3.33 eV below the conduction-band bottom. (+1/0) lies 1.76 eV above the valence-band top and 3.10 eV below the conduction-band bottom. (0/−1) lies 2.89 eV above the valence-band top and 1.96 eV below the conduction-band bottom. (−1/−2) isn't settled, and came out 4.80 eV above the valence-band top and 0.06 eV below the conduction-band bottom.", "Counting from the valence-band top, the study from r²SCAN's energies, in HSE06's gap of 3.1 eV, has (+1/0) at 0.81 eV; (0/−1) at 1.98 eV. That puts (+1/0) 2.30 eV and (0/−1) 1.13 eV below HSE06's conduction-band bottom.", "At a charge of −2, it has 2 Pd at 1.94 Å and 4 Na at 2.44 Å, where O had 2 Pd at 2.04 Å and 4 Na at 2.31 Å. At a charge of −1, with one unpaired electron and 61% of the atoms' spin on one C, it has 2 Pd at 1.93 Å and 4 Na at 2.44 to 2.47 Å, where O had 2 Pd at 2.04 Å and 4 Na at 2.31 Å. At a charge of 0, it has 2 Pd at 1.90 Å and 4 Na at 2.46 to 2.54 Å, where O had 2 Pd at 2.04 Å and 4 Na at 2.31 Å. At a charge of +1, with one unpaired electron and 45% of the atoms' spin on one C, it has 2 Pd at 1.86 Å and 2 Na at 2.52 Å, where O had 2 Pd at 2.04 Å and 4 Na at 2.31 Å (of which 2 Na are now 2.68 Å away), and lies 0.3 Å off the site. At a charge of +2, it has 1 O at 1.42 Å and 2 Pd at 1.88 Å, where O had 2 Pd at 2.04 Å and 4 Na at 2.31 Å (of which 4 Na are now 2.75 to 3.37 Å away), and lies 1.0 Å off the site.", "At a charge of +2, DD-RSH-CAM leaves a force of 2.3 eV/Å, net of any in the perfect cell, on an atom, so that state might gain up to some tenths of an eV by relaxing.", "That near the conduction-band bottom, and at so high a charge, (−1/−2) may not lie in the gap at all, given the error of the correction for the cell's size.", "The charge +1 is stable by only 0.11 eV, which is within this method's error, so it may not be stable at all."]}, "run_times": {"this_property": ["Our DFT code, r²SCAN DFPT permittivity and Born charges with their ground state (5 atoms, 240 k-points, further k-points of its own for the field's response): 21 s on 4 vCPUs (Intel Xeon).", "Our DFT code, RPA@r²SCAN dielectric matrix at one q-point with its ground state (5 atoms, 9 k-points, 604 empty bands, 150 eV screening cutoff): 6 s on 4 vCPUs (Intel Xeon).", "Our DFT code, DD-RSH-CAM single point (5 atoms, 135 k-points): 11 s on 16 vCPUs (AMD EPYC).", "Our DFT code, DD-RSH-CAM's screened stand-in single point with band energies (5 atoms, 135 k-points, bands at 7 k-points): 81 s on 16 vCPUs (Intel Xeon).", "Our DFT code, r²SCAN single point (5 atoms, 135 k-points): 7 s on 4 vCPUs (Intel Xeon).", "Our DFT code, HSE06 single point with band energies (5 atoms, 135 k-points, bands at 7 k-points): 34 s on 16 vCPUs (Intel Xeon).", "Our DFT code, r²SCAN single point with band energies (5 atoms, 384 k-points, bands at 4 k-points): 8 s on 4 vCPUs (Intel Xeon).", "Our DFT code, r²SCAN DFPT Γ-point phonons, permittivity and Born charges with their ground state (5 atoms, 240 k-points, further k-points of its own for the field's response): 12 s on 16 vCPUs (Intel Xeon).", "pydefect, finite-size charge corrections, 19 runs: 1 to 3 s each on 4 vCPUs, summing to 38 s.", "Its runs, timed or not, include those on the perfect crystal, and the semilocal search for the defect's structures."]}}